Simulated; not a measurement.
{"formula": "CsGa(SeO4)2", "space_group": "C2/m", "property": "effective masses", "method": {"name": "r²SCAN without spin–orbit coupling or phonons, as the bare bands' conductivity masses, averaged over each edge's carriers at 300 K", "program": "The DFT code and BoltzTraP2 26.3.1", "known_error": "We have no test on bands as narrow as its holes', whose masses depend strongly on the functional, and whose real carriers often hop as small polarons, while in our tests the electrons' masses of 12 semiconductors were 8% off HSE06's."}, "notes": ["A carrier's mass is the harmonic mean over directions.", "The distance to the next band is the least at one k-point, among the states within 0.1 eV of the edge.", "Values are capped at 50 mₑ. A heavier mass is only rough, and the interpolation's noise can make it far too light.", "Coordinates of k are in the reciprocal axes of the conventional cell.", "The remaining notes are on the crystal's structure and ground state.", "The gap in r²SCAN is typically 20 to 30% too narrow, by our tests."], "values": {"electron_mass_mₑ": 0.59, "electron_masses_by_direction_mₑ": {"along b": 0.41, "at 10° from a": 0.64, "at 10° from the normal to the ab plane": 0.92}, "electron_density_of_states_mass_mₑ": 0.6, "effective_density_of_conduction_states_at_300_K_per_cm3": 1.2e+19, "conduction_bottom_at": "Γ", "distance_to_the_next_conduction_band_eV": 1.29, "hole_mass_mₑ": 4.0, "hole_masses_by_direction_mₑ": {"along b": 1.6, "at 7° from a": 9.1, "at 7° from the normal to the ab plane": "over 50"}, "hole_density_of_states_mass_mₑ": 5.9, "effective_density_of_valence_states_at_300_K_per_cm3": 3.6e+20, "valence_top_at": "zone-boundary point k = (1, 0, 0)", "distance_to_the_next_valence_band_eV": 0.12}, "structure": {"cell": {"a": 8.317, "b": 5.388, "c": 8.792, "beta": 96.78}, "sites": [["Cs", "2a", 0, 0, 0], ["Ga", "2c", 0, 0, 0.5], ["Se", "4i", 0.3781, 0, 0.6773], ["O", "4i", 0.2352, 0, 0.5307], ["O", "4i", 0.3187, 0, 0.8457], ["O", "8j", -0.0049, 0.2527, 0.6631]], "relaxed_in": "r²SCAN", "starting_structure": "a calculated one from the Open Quantum Materials Database"}, "ground_state": {"method": "r²SCAN", "program": "dft", "energy_above_hull_meV_per_atom": 0, "magnetic_order": "none"}, "notes_on_the_results": {"notes": ["Holes, whose edge lies at the zone-boundary point k = (1, 0, 0): 1.60 mₑ along b, 9.07 at 7° from a and 58 at 7° from the normal to the ab plane, with a harmonic mean of 3.98. Their density-of-states mass, with all bands and valleys, is 5.87 mₑ. At the edge's own wavevector, the next band lies 0.40 eV lower. Among the states within 0.1 eV of the edge, that vertical distance falls to about 0.12 eV."]}, "run_times": {"this_property": ["r²SCAN single point with band energies, 5 runs (12 atoms, 50 k-points): from 4 s (bands at 256 k-points) to 14 s (bands at 320 k-points) on 16 vCPUs, summing to 53 s.", "BoltzTraP2, band interpolation and Boltzmann transport (12 atoms, 4 bands, 579 irreducible k-points): 7 s on 4 vCPUs (Intel Xeon).", "Together these used 15 vCPU-minutes."]}}